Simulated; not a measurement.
{"formula": "AgZnPdF6", "space_group": "C2/c", "property": "effective masses", "method": {"name": "r²SCAN without spin–orbit coupling or phonons, as the bare bands' conductivity masses, averaged over each edge's carriers at 300 K", "program": "The DFT code and BoltzTraP2 26.3.1"}, "notes": ["A carrier's mass is the harmonic mean over directions.", "The distance to the next band is the least at one k-point, among the states within 0.1 eV of the edge.", "The moments are held in their order, which a real crystal may have lost at 300 K. Another order, even of nearly the same energy, can halve or double a heavy mass.", "The remaining notes are on the crystal's structure and ground state.", "r²SCAN can choose the wrong magnetic order, or give one to a crystal that really has none."], "caution": "Some of these results are doubtful; see the notes after them.", "structure": {"cell": {"a": 5.498, "b": 9.176, "c": 10.044, "beta": 90.02}, "sites": [["Ag", "4a", 0, 0, 0], ["Zn", "4e", 0, 0.3248, 0.25], ["Pd", "4e", 0, 0.6627, 0.25], ["F", "8f", 0.1415, 0.4999, 0.6459], ["F", "8f", 0.1628, 0.1802, 0.1351], ["F", "8f", 0.1712, 0.1839, 0.646]], "relaxed_in": "r²SCAN", "starting_structure": "a calculated one from the Alexandria database"}, "values": {"electron_mass_mₑ": 5.1, "electron_masses_by_direction_mₑ": {"along b": 3.5, "at 13° from [10−1]": 3.8, "at 20° from [101]": 27}, "electron_density_of_states_mass_mₑ": 5.9, "effective_density_of_conduction_states_at_300_K_per_cm3": 3.6e+20, "distance_to_the_next_conduction_band_of_its_spin_eV": 0.0, "hole_mass_mₑ": 4.0, "hole_masses_by_direction_mₑ": {"at 17° from [101]": 1.9, "at 16° from [10−1]": 5.9, "along b": 16}, "hole_density_of_states_mass_mₑ": 3.9, "effective_density_of_valence_states_at_300_K_per_cm3": 2e+20, "distance_to_the_next_valence_band_of_its_spin_eV": 0.05}, "ground_state": {"method": "r²SCAN", "program": "dft", "energy_above_hull_meV_per_atom": 53, "magnetic_order": "antiferromagnetic", "kind_of_order_is_decided_in_this_method": false}, "notes_on_the_results": {"notes": ["The gap of these bands, 0.48 eV, is well under HSE06's, 1.77, so their edges may be other states than the real ones, or have other shapes.", "The magnetic cell is twice as large as the crystal's primitive cell. That folds the bands, so the next band can be the same one, brought from another wavevector.", "The remaining notes are on the crystal's structure and ground state.", "The crystal's relaxation began in space group P-31c with 18 atoms in the primitive cell, and didn't keep that symmetry.", "The magnetic order is undecided, since the states that were compared may fill their orbitals differently.", "Against the structure on which the magnetic orders were first compared, the lowest one's relaxation strains the crystal by up to 2.4% and shifts atoms by up to 0.12 Å.", "Without a U, the gap in r²SCAN of a compound with moments on an open d shell can be several times too narrow."], "on_the_method": {"known_error": "We have no test on magnets or on bands as narrow as its electrons' and holes', whose masses depend strongly on the functional, and whose real carriers often hop as small polarons."}}, "run_times": {"this_property": ["r²SCAN single point with band energies, 7 runs (36 atoms, 250 k-points, spin-polarised): from 67 s (bands at 36 k-points) to 3.5 min (bands at 231 k-points) on 16 vCPUs (AMD EPYC), summing to 17 min.", "BoltzTraP2, band interpolation and Boltzmann transport (36 atoms, 14 bands, 490 irreducible k-points): 6 s on 4 vCPUs (AMD EPYC).", "Together these used 4.5 vCPU-hours."]}}